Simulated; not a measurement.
{"fragment": "CH3C(C)NH2", "formula": "C3H5N", "face": "Rh(111)", "about": "Part of a network of reactions for the thermal atomic layer deposition of Rh on itself. The slab was cut from the crystal at rev-vdW-DF2's lattice (a = 3.811 Å), and is 6.6 Å thick, with its lowest 50% of atoms held. In rev-vdW-DF2's tests of this slab with Cl, CO and an adatom, a finer k-mesh than the energies' moved an energy of adsorption by up to 0.01 eV (0.6%), a wider cell (where the site was the same) by 0.04 eV (2.1%), and more held layers by 0.06 eV (3.0%), where the percentages are of those energies' mean size. The clean slab has no moment in rev-vdW-DF2, but r²SCAN+rVV10 has a magnetic state that is 3 meV an atom lower, which isn't used.", "method": "Plane-wave PAW DFT. rev-vdW-DF2 made the structures and vibrations, from starts that learned potentials proposed, and r²SCAN+rVV10, optB88-vdW and RPBE are single points on those structures. optB88-vdW is close kin to rev-vdW-DF2, so their agreement shows little, and RPBE has no dispersion, so it binds large fragments too weakly. A star marks what is adsorbed. Each fragment is alone in its cell on a clean face, where a film that grows is crowded and rough. Energies are electronic, with no zero-point energy unless they say so. The slab is Rh64, with its lowest 32 atoms held, in a cell of 1.01 nm² by 25 Å, with a dipole correction. Its k-mesh is 2×2 shifted for structures and 3×3 shifted for energies, which are extrapolated from a Gaussian smearing of 0.2 eV. Each energy had a search for lower electronic states. rev-vdW-DF2's also tested for a magnet, and the other methods have spin only where it found one. Free molecules and solids were relaxed in rev-vdW-DF2 too, in cells and meshes of their own, and each method has one cutoff for them and the slab. Atoms count as bonded within 1.22 times the sum of their covalent radii plus 0.1 Å, and hollows of different stacking aren't told apart. Wavenumbers are with the slab held still, so by the reduced mass the stretch of a bond to one of its atoms is too low, by up to about half where that atom is much the lighter.", "search": "The learned potential PET-MAD relaxed 112 starts, which were made by docking it at random sites. It then tried 64 changes to the lowest. Another learned potential relaxed 144 more starts. DFT relaxed 4 of the proposed structures.", "known_errors": ["Against 9 binding energies of H, O and small molecules on Ru, Rh and Ir, derived from measurements, the mean absolute error was 0.33 eV (29% of the mean size) in rev-vdW-DF2, 0.49 (43%) in r²SCAN+rVV10, 0.33 (29%) in optB88-vdW and 0.29 (25%) in RPBE. In rev-vdW-DF2, all of them were too strong. RPBE's error is mostly that of NH₃ and two alkanes, which it binds too weakly or not at all. In rev-vdW-DF2, 7 differences between them of over 0.2 eV (0.61 on average) were 25% off, and 100% had the right sign. So rev-vdW-DF2 missed our pass mark (0.2 eV and 25%, with differences under 50% off and 85% right in sign). Trends between faces are barely tested. No measured case had a halogen, a precursor or a large ligand, or was on Mo or a compound.", "A random 75 early fragments were searched again, about three times as hard and from another seed. In rev-vdW-DF2 that found a state over 0.1 eV lower (3% of a mean formation energy) in 6 of them, by at most 0.8 eV. The larger ones among them had had about 50 to 65 starts on PET-MAD, where later ones have 112."], "first_starts_that_became_something_else_on_PET-MAD": {"cyclo[C(CH3)CNH2]*": 1}, "formation_energy_eV": {"reaction": "3 CH4(g) + NH3(g) → CH3C(C)NH2* + 5 H2(g)", "rev-vdW-DF2": 1.97, "r²SCAN+rVV10": 2.16, "optB88-vdW": 2.06, "RPBE": 3.55, "range": "1.58 eV, 65% of their mean size (0.19 eV without RPBE)", "signs": "agree"}, "in_rev-vdW-DF2": {"bonded": "C to 3 Rh; C to 1 Rh; N to 1 Rh", "bonds_to_the_slab_Å": {"C1–Rh(s)": [1.95, 1.99, 2.04], "C2–Rh(s)": [2.15], "N7–Rh(s)": [2.18]}, "own_bonds_Å": {"C1–C2": 1.43, "C2–C3": 1.5, "C3–H4": 1.1, "C3–H5": 1.1, "C3–H6": 1.1, "C2–N7": 1.48, "N7–H8": 1.03, "N7–H9": 1.03}, "bader_charge_e": -0.21, "bader_charges_e": {"C1": -0.34, "C2": 0.22, "C3": 0.04, "H4": 0.02, "H5": 0.04, "H6": 0.01, "N7": -0.96, "H8": 0.38, "H9": 0.39}, "work_function_eV": {"clean": 5.43, "with_it": 4.36}, "d_band_centre_of_the_bonded_atoms_when_clean_eV": -1.77, "largest_move_of_a_slab_atom_Å": 0.15, "wavenumbers_cm-1": "124 130 192 226 293 330 384 493 513 563 620 803 943 959 1008 1092 1137 1332 1352 1421 1423 1539 2907 2974 3030 3305 3402", "poses_and_their_eV_above_it_on_the_structures_mesh": [["C to 3 Rh; C to 1 Rh; N to 1 Rh", 0.0], ["C to 3 Rh; C to 1 Rh; N to 1 Rh", 0.05], ["C to 3 Rh", 0.08]], "structure_Å": "C1 0.00 0.00 1.23; C2 1.15 -0.24 2.06; C3 1.22 -1.24 3.18; H4 2.24 -1.65 3.27; H5 0.53 -2.07 2.99; H6 0.95 -0.76 4.14; N7 2.07 0.91 2.16; H8 2.89 0.68 2.72; H9 1.61 1.75 2.54; Rh(s) 1.36 -0.94 0.03; Rh(s) -0.08 1.53 0.02; Rh(s) -1.40 -0.90 0.15; Rh(s) 2.66 1.42 0.12"}, "run_times": ["a search for a fragment's poses with the learned potential PET-MAD (73 atoms): 691 s on 16 vCPUs (AMD EPYC).", "relaxations with a learned potential, and not DFT (73 atoms): 18 s on one shared H100.", "rev-vdW-DF2 relaxation of a slab, 5 runs (64 to 73 atoms): 27 to 314 s each on 16 vCPUs (AMD EPYC).", "rev-vdW-DF2 single point on a slab, with a search for lower electronic states, 3 runs (64 to 73 atoms): 18 to 444 s each on 16 vCPUs (AMD EPYC).", "r²SCAN+rVV10 single point on a slab, with a search for lower electronic states, 2 runs (64 to 73 atoms): 101 to 164 s each on 16 vCPUs (AMD EPYC).", "optB88-vdW single point on a slab, with a search for lower electronic states, 2 runs (64 to 73 atoms): 40 to 82 s each on 16 vCPUs (AMD EPYC).", "RPBE single point on a slab, with a search for lower electronic states, 2 runs (64 to 73 atoms): 29 to 61 s each on 16 vCPUs (AMD EPYC).", "rev-vdW-DF2 force constants of an adsorbate by finite differences in the DFT code, 2 runs (73 atoms): 491 to 588 s each on 16 vCPUs (AMD EPYC)."]}